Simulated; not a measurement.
{"material": "amorphous Fe₆₂B₂₆Co₁₂", "nominal_atomic_percent": {"B": 26.0, "Co": 12.0, "Fe": 62.0}, "how_its_cells_were_made": "The learned potential PET-OMat-S 1.0 cooled 4 melts of about 100 atoms (starting temperature 2600 to 2800 K) at 71 to 78 K/ps, with its pressure corrected to DFT's, to 45% of their starting temperature, and then to 300 K in a few ps. VASP, in r²SCAN at one k-point, with collinear spin from a ferromagnetic start, then relaxed each glass's atoms and volume at 0 K. So fast a quench leaves more disorder than a real glass has, and the composition may really crystallise or unmix.", "cell": "Number 2 of 4. One cell's values scatter about the glass's.", "atoms_in_the_cell": {"B": 26, "Co": 12, "Fe": 62}, "structure": {"method": "A learned potential's quench, relaxed in r²SCAN by VASP.", "cubic_cell_side_angstrom": 10.021, "positions_angstrom": {"B": [[9.12, 9.76, 8.28], [2.3, 8.42, 3.66], [0.04, 8.2, 1.63], [7.06, 0.41, 2.57], [7.49, 3.07, 6.25], [5.12, 4.32, 9.48], [8.04, 7.48, 4.59], [4.48, 1.39, 0.32], [1.4, 9.7, 4.46], [9.76, 3.9, 1.61], [5.12, 1.54, 4.71], [3.15, 1.28, 7.51], [9.95, 3.23, 8.33], [6.09, 9.59, 7.08], [8.8, 6.07, 3.93], [6.63, 7.64, 0.89], [1.22, 1.11, 0.54], [7.36, 0.87, 0.9], [6.25, 6.76, 7.33], [6.19, 0.19, 5.35], [1.55, 5.55, 0.44], [4.06, 8.35, 9.04], [3.89, 4.38, 7.03], [9.19, 2.55, 3.87], [4.73, 5.08, 4.06], [7.97, 6.47, 0.49]], "Co": [[3.85, 9.0, 2.41], [4.24, 3.37, 0.96], [8.09, 0.65, 6.45], [2.96, 4.59, 9.32], [4.25, 7.93, 7.06], [9.75, 0.73, 4.22], [4.66, 0.23, 8.53], [8.02, 2.54, 2.11], [0.82, 4.6, 5.89], [0.26, 7.92, 7.99], [8.59, 4.28, 9.84], [0.66, 5.25, 8.46]], "Fe": [[7.21, 1.77, 4.35], [3.0, 4.58, 5.02], [8.05, 2.43, 8.1], [1.67, 6.33, 4.11], [4.51, 2.82, 8.31], [0.58, 1.23, 8.09], [0.08, 8.13, 3.8], [3.04, 9.61, 0.35], [2.36, 9.29, 7.92], [8.09, 6.33, 8.42], [8.34, 8.64, 9.96], [2.1, 8.21, 5.73], [6.4, 4.44, 7.8], [8.94, 9.93, 2.03], [0.67, 9.26, 9.94], [8.07, 4.99, 2.12], [8.86, 4.49, 7.1], [9.63, 2.44, 5.99], [0.38, 2.07, 2.19], [2.38, 7.15, 9.29], [4.0, 3.05, 3.5], [1.65, 2.49, 4.21], [7.91, 8.31, 7.06], [6.41, 6.14, 3.67], [0.12, 4.3, 3.73], [3.66, 2.43, 5.88], [0.0, 9.39, 6.17], [7.82, 9.43, 4.26], [1.02, 3.27, 0.07], [3.31, 0.54, 4.0], [9.98, 6.82, 0.03], [6.52, 2.76, 0.08], [6.04, 3.87, 2.69], [4.0, 5.5, 2.21], [9.8, 6.7, 5.97], [6.1, 8.11, 5.45], [9.12, 1.48, 10.0], [5.67, 3.7, 5.32], [8.19, 7.47, 2.32], [4.61, 6.09, 8.57], [2.1, 7.37, 1.75], [6.07, 8.49, 2.85], [4.03, 7.27, 4.23], [1.78, 0.92, 6.03], [6.11, 8.11, 8.88], [1.98, 3.28, 7.44], [4.23, 0.02, 6.09], [4.93, 5.87, 6.02], [5.72, 9.68, 0.7], [2.43, 6.08, 6.97], [0.18, 6.02, 2.13], [5.97, 1.75, 6.85], [2.8, 1.7, 1.84], [1.37, 9.81, 2.33], [2.73, 1.74, 9.38], [4.53, 7.39, 0.81], [7.43, 5.96, 5.89], [5.28, 1.35, 2.33], [7.96, 4.09, 4.51], [7.13, 0.35, 8.76], [6.14, 5.54, 0.62], [1.99, 4.22, 2.12]]}}, "density": {"method": "The volume that VASP's r²SCAN gave after the learned potential's quench.", "known_error": "Against 31 measured amorphous metals it was 3% high on average, and its root-mean-square error in a change was 9%.", "g_per_cm3": 7.34}}